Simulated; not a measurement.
{"formula": "Ti2IrCu", "space_group": "P4/mmm", "property": "orbital make-up of the electronic states", "method": {"name": "r²SCAN, with Löwdin's projections of the states", "program": "our DFT code", "known_error": "In our tests on 61 crystals, our DFT code and VASP agreed within 0.05 eV on a centre and 1 point on a share nine times in ten, but another choice of orbitals often changes a share by 10 to 60% of itself, and typically moves a centre by 0.1 eV, or by 0.3 for an early metal's d and 0.7 for a metal's p."}, "notes": ["Our DFT code projects the states on free atoms' orbitals, made orthogonal by Löwdin's method, and our own script averages over energy, so counts and shares are approximate.", "A shell's centre is the mean energy of the middle 80% of its filled states, over all its element's atoms, and its marks are the means around their 10% and 90% points. Its count includes its share of the bonds, so a formally empty shell has one too.", "Energies are from the Fermi level, and states are counted down to −12 eV, or −17 for Ti 3d. A shell may have gaps between its marks, so its centre is a mean and needn't be a level. Weight in a distant band can pull a mark far out, and the centre too.", "Densities of states are of both spins, and are converged to about 5%, except beside narrow peaks and in dips. Those at the Fermi level are averaged over about 0.1 eV, so beside a steep edge they take in its tail.", "The rest of the states lies in shells that aren't named, such as most elements' outer s, or in no orbital, as between the atoms. Most metals' empty p shells aren't projected on, so their neighbours' counts and shares take in part of that weight.", "These states are calculated without spin–orbit coupling, which would split Ir 5d."], "caution": "The crystal's structure or ground state is in some doubt; see the notes after the results.", "values": {"filled_shells": {"Ti 3d": {"electrons_per_atom": 2.9, "centre_eV": -2.33, "lower_mark_eV": -5.0, "upper_mark_eV": -0.2}, "Ir 5d": {"electrons_per_atom": 7.9, "centre_eV": -3.83, "lower_mark_eV": -5.2, "upper_mark_eV": -2.3}, "Cu 3d": {"electrons_per_atom": 9.7, "centre_eV": -3.34, "lower_mark_eV": -4.3, "upper_mark_eV": -2.2}}, "states_at_the_fermi_level_per_eV_per_atom": 0.85, "mean_states_per_eV_per_atom_in_ranges_from_the_fermi_level": {"−1.5 to 0 eV": 0.67, "−0.3 to 0 eV": 0.95, "0 to 0.3 eV": 0.47, "0 to 1.5 eV": 1.29}, "shares_at_the_fermi_level_percent": {"Ti 3d": 68, "Cu 3d": 8, "Ir 5d": 5, "the rest": 18}, "states_at_the_fermi_level_per_eV_per_atom_of_its_element": {"Ti 3d": 1.16, "Ir 5d": 0.18, "Cu 3d": 0.27}}, "structure": {"cell": {"a": 4.435, "c": 2.968}, "sites": [["Ti", "2e", 0, 0.5, 0.5], ["Ir", "1a", 0, 0, 0], ["Cu", "1c", 0.5, 0.5, 0]], "relaxed_in": "r²SCAN", "starting_structure": "a calculated one from the Alexandria database"}, "ground_state": {"method": "r²SCAN", "program": "our DFT code", "energy_above_hull_meV_per_atom": 29, "magnetic_order": "none"}, "notes_on_the_results": {"notes": ["Within 1.5 eV of the Fermi level the density of states, per eV and atom and averaged over about 0.1 eV, is highest (1.86) at +0.90 eV. Within 1.5 eV of the Fermi level it is lowest (0.39) at +0.20 eV.", "The remaining notes are on the crystal's structure and ground state.", "The crystal's relaxation moved far from the starting structure."]}, "run_times": {"this_property": ["Our DFT code, r²SCAN single point with density of states (4 atoms, 768 k-points, 4,950-point k-mesh for the density of states): 46 s on 4 vCPUs (Intel Xeon)."]}}